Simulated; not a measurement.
{"formula": "Hf2ZrIrAu2Al3", "space_group": "Amm2", "property": "Bader charges", "method": {"name": "r²SCAN, with Bader's analysis of the density", "program": "our DFT code", "known_error": "In our tests on over 100 crystals, our DFT code's and VASP's mean charges of an element differed by 0.01 e in the median, and by about 0.3 e at most, in perchlorates, where our DFT code's match a calculation with all the electrons."}, "notes": ["A Bader charge is not an oxidation state: in a salt it's usually smaller, and in an alloy it also counts how the atoms share the space.", "Our own script averages the atoms' charges, and gives any maximum of the density on a bond between two like atoms of a non-metal or metalloid to those atoms.", "Electrons between the atoms, as in an electride, count as an atom's unless the density has a maximum there.", "The values leave out spin–orbit coupling."], "structure": {"cell": {"a": 4.111, "b": 11.684, "c": 6.7}, "sites": [["Hf", "4d", 0, 0.2039, 0], ["Zr", "2a", 0, 0, 0.3853], ["Ir", "2a", 0, 0, 0.8], ["Au", "4e", 0.5, 0.1686, 0.2952], ["Al", "2b", 0.5, 0, 0.0374], ["Al", "4e", 0.5, 0.1196, 0.6753]], "relaxed_in": "r²SCAN", "starting_structure": "a calculated one from the Open Quantum Materials Database"}, "values": {"mean_charges_e": {"Hf": 1.74, "Zr": 1.69, "Ir": -4.24, "Au": -2.99, "Al": 1.68}, "mean_basin_volumes_Å3": {"Hf": 14.2, "Zr": 14.2, "Ir": 34.4, "Au": 30.4, "Al": 7.7}}, "ground_state": {"method": "r²SCAN", "program": "our DFT code", "energy_above_hull_meV_per_atom": 0, "magnetic_order": "none"}, "run_times": {"this_property": ["Our DFT code, r²SCAN single point with Bader charges (9 atoms, 540 k-points): 58 s on 4 vCPUs (AMD EPYC)."]}}